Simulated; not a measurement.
{"material": "amorphous C₉₅H₅ at 3.457 g/cm³", "family": "covalent amorphous films", "design": {"base": "C", "second": "H", "second_percent": 5, "third": null, "third_percent": 0, "fourth": null, "fourth_percent": 0, "packing": 102}, "nominal_atomic_percent": {"C": 95.0, "H": 5.0}, "method": "One cell of this glass, which learned potentials quenched from the melt and DFT then relaxed. One cell's values scatter about the glass's. Springs hindered gas molecules from forming while it was hot, and where there is Si they also hinder any O from bonding to C or H. The density is an input. So fast a quench leaves far more dangling bonds than a real film has, and the composition may really crystallise or unmix. VASP then calculated the cells in r²SCAN+rVV10 at one k-point, without spin. A cell counts as relaxed if no force is over 0.15 eV/Å. A learned potential proposes how the ions follow a strain or a field, and directions in which it slides are pinned. That can leave one cell's modulus a fifth too high. The moduli are Voigt's averages, an upper bound. Neighbours are counted within 0.4 Å of the sum of their covalent radii but not across four-membered rings, and their means are over the atoms other than hydrogen. The mean bond length averages each kind of bond's median, and leaves out bonds to hydrogen. The formation energy is from the elements' crystals and molecules, whose runs had their own cutoff and k-meshes, with no correction. The electrons' responses are plain r²SCAN's. The spectrum is of independent electrons on a finer mesh, with the empty bands raised by HSE06's shift. The index is at 633 nm, from ε∞ in a finite field, with that spectrum's dispersion. A defect's absorption can pull a cell's index below √ε∞.", "check_against_measurements": {"summary": "Against measurements on deposited films, at their measured densities, this method's mean error, and its root-mean-square error in a change, were: Young's modulus 15% high and 31% (9 cases, and 4 with no value); index 31% high and 76% (10 cases, and 7 with no value); dielectric constant κ 4% low and 23% (13 cases, and 1 with no value). Over amorphous materials of all sorts, they were 1% high and 2% for 50 bond lengths, and 1% high and 13% for 53 coordination numbers. The index did no better than predicting no change. No formation energy or thermal conductivity was compared.", "properties": {"Young's modulus": {"bar": "missed, with an error in a change of 31%, against a bar of 22% and 143% for predicting no change", "least_change_taken_as_resolved": "37%"}, "dielectric constant κ": {"bar": "missed, with an error in a change of 23%, against a bar of 15% and 40% for predicting no change", "least_change_taken_as_resolved": "27%"}, "mean bond length": {"bar": "missed, with an error in a change of 2.7% among films, against a bar of 2% and 22% for predicting no change", "least_change_taken_as_resolved": "4%"}, "mean coordination number": {"bar": "missed, with an error in a change of 13% (15% among films), against a bar of 10% and 69% for predicting no change", "least_change_taken_as_resolved": "17%"}}, "failed": {"refractive index": "an error in a change of 76%, against a bar of 3.5% and 18% for predicting no change"}}, "atoms_in_the_cell": {"C": 98, "H": 4}, "density_g_per_cm3": 3.457, "mean_coordination": 3.939, "mean_bond_length_angstrom": 1.52, "formation_energy_ev_per_atom": 0.593, "pressure_gpa": 25.452, "hse06_gap_between_levels_at_gamma_ev": 0.517, "failures": ["It gave no response to a field. The electrons didn't reach self-consistency.", "It gave no elastic constants. The learned potential, which proposes the ions' moves, kept sliding into other minima."], "structure_from_the_learned_potential": {"cubic_cell_side_angstrom": 8.278, "positions_angstrom": {"C": [[7.188, 2.154, 5.492], [4.178, 4.028, 3.634], [7.398, 5.552, 7.723], [3.829, 6.718, 2.632], [6.286, 0.989, 0.044], [5.906, 2.474, 1.903], [3.885, 2.639, 3.421], [3.646, 4.43, 4.983], [2.002, 6.118, 1.256], [2.524, 3.459, 5.645], [7.13, 0.163, 3.828], [5.987, 4.99, 4.84], [3.407, 5.787, 1.659], [2.918, 5.844, 4.939], [6.141, 2.134, 4.383], [6.528, 2.957, 3.192], [4.8, 7.538, 4.906], [8.063, 3.184, 2.859], [2.667, 0.782, 4.333], [7.392, 6.709, 1.667], [6.57, 1.188, 1.525], [0.083, 7.86, 8.096], [1.982, 6.275, 8.065], [2.187, 0.68, 0.098], [6.074, 5.167, 2.638], [1.007, 7.914, 5.523], [0.103, 7.818, 1.313], [4.167, 0.497, 4.097], [8.015, 1.13, 1.478], [4.147, 2.111, 0.397], [0.722, 3.296, 0.392], [2.063, 2.858, 0.907], [2.909, 7.761, 7.861], [0.536, 6.559, 7.518], [0.565, 5.782, 3.255], [5.97, 6.358, 7.43], [1.016, 0.882, 6.183], [1.596, 2.878, 4.544], [0.656, 3.78, 7.159], [6.011, 7.196, 1.762], [6.056, 0.227, 2.446], [5.251, 3.226, 6.613], [2.804, 2.031, 8.141], [5.997, 3.38, 0.719], [1.494, 7.016, 3.279], [7.408, 5.121, 5.402], [6.921, 2.372, 8.019], [4.778, 3.382, 8.066], [0.827, 0.854, 7.708], [7.362, 5.332, 0.865], [1.846, 4.448, 6.538], [0.398, 1.776, 2.58], [3.838, 6.807, 5.81], [0.47, 4.961, 4.53], [0.108, 4.241, 1.439], [4.951, 4.551, 5.818], [3.718, 8.098, 1.838], [4.575, 5.518, 0.799], [5.666, 6.575, 4.232], [4.192, 7.894, 0.414], [6.566, 7.416, 6.553], [1.176, 5.06, 2.061], [0.609, 3.678, 3.97], [5.228, 6.848, 0.467], [4.66, 0.723, 6.658], [6.016, 4.789, 1.232], [4.496, 2.056, 2.106], [5.279, 6.399, 2.847], [7.483, 6.123, 2.997], [3.355, 8.095, 6.511], [2.298, 0.423, 1.613], [5.733, 4.202, 3.6], [2.486, 2.101, 3.571], [7.089, 7.007, 4.145], [4.758, 5.66, 6.763], [6.745, 2.989, 6.694], [3.005, 2.258, 6.453], [4.654, 1.928, 4.551], [1.459, 7.48, 1.863], [1.342, 8.188, 4.142], [4.428, 2.089, 6.053], [7.576, 4.365, 6.754], [4.606, 0.632, 2.644], [7.524, 6.639, 5.545], [5.664, 0.024, 5.824], [4.852, 0.882, 8.122], [4.056, 4.847, 7.906], [0.363, 1.811, 5.094], [0.228, 0.913, 3.811], [0.019, 1.964, 0.212], [2.653, 5.092, 7.553], [1.496, 5.503, 5.505], [0.711, 6.672, 6.063], [2.814, 6.477, 3.637], [6.558, 0.865, 4.992], [1.861, 1.832, 2.204], [7.074, 8.226, 7.629], [2.504, 0.946, 5.864]], "H": [[3.726, 4.611, 2.809], [0.687, 2.833, 6.68], [1.906, 4.395, 2.487], [2.708, 3.67, 1.195]]}}, "structure_relaxed_by_dft": {"cubic_cell_side_angstrom": 8.278, "positions_angstrom": {"C": [[7.208, 2.168, 5.486], [4.189, 4.014, 3.643], [7.4, 5.552, 7.724], [3.836, 6.798, 2.597], [6.293, 0.999, 0.044], [5.914, 2.473, 1.903], [3.889, 2.632, 3.43], [3.642, 4.424, 4.978], [1.977, 6.137, 1.262], [2.522, 3.478, 5.639], [7.145, 0.159, 3.828], [5.976, 4.992, 4.839], [3.36, 5.781, 1.746], [2.913, 5.84, 4.922], [6.155, 2.135, 4.385], [6.53, 2.96, 3.179], [4.799, 7.537, 4.909], [8.057, 3.18, 2.843], [2.676, 0.779, 4.335], [7.396, 6.711, 1.664], [6.583, 1.185, 1.524], [0.086, 7.858, 8.086], [1.986, 6.297, 8.072], [2.19, 0.679, 0.105], [6.076, 5.168, 2.641], [0.996, 7.911, 5.54], [0.102, 7.825, 1.303], [4.172, 0.487, 4.102], [8.023, 1.124, 1.474], [4.151, 2.113, 0.407], [0.728, 3.301, 0.383], [2.067, 2.866, 0.909], [2.902, 7.757, 7.863], [0.523, 6.554, 7.51], [0.566, 5.775, 3.255], [5.971, 6.364, 7.449], [1.076, 0.856, 6.201], [1.581, 2.858, 4.554], [0.661, 3.779, 7.148], [6.019, 7.204, 1.775], [6.077, 0.231, 2.463], [5.255, 3.237, 6.608], [2.808, 2.04, 8.139], [6.012, 3.368, 0.706], [1.488, 7.01, 3.278], [7.394, 5.113, 5.396], [6.926, 2.385, 8.02], [4.779, 3.389, 8.065], [0.843, 0.849, 7.704], [7.35, 5.331, 0.868], [1.84, 4.465, 6.529], [0.405, 1.772, 2.578], [3.828, 6.806, 5.809], [0.446, 4.958, 4.52], [0.087, 4.234, 1.438], [4.935, 4.555, 5.818], [3.726, 8.118, 1.846], [4.578, 5.492, 0.834], [5.667, 6.57, 4.232], [4.194, 7.897, 0.418], [6.56, 7.406, 6.55], [1.153, 5.054, 2.05], [0.587, 3.665, 3.966], [5.218, 6.835, 0.483], [4.658, 0.726, 6.661], [6.0, 4.783, 1.228], [4.503, 2.06, 2.112], [5.283, 6.408, 2.84], [7.474, 6.115, 2.992], [3.353, 8.112, 6.51], [2.3, 0.427, 1.615], [5.733, 4.197, 3.604], [2.49, 2.098, 3.58], [7.088, 6.998, 4.148], [4.729, 5.666, 6.768], [6.754, 3.002, 6.688], [3.013, 2.274, 6.455], [4.664, 1.917, 4.558], [1.455, 7.482, 1.865], [1.369, 8.182, 4.161], [4.434, 2.097, 6.059], [7.58, 4.361, 6.748], [4.62, 0.645, 2.649], [7.509, 6.609, 5.554], [5.666, 0.023, 5.824], [4.854, 0.883, 8.125], [4.049, 4.837, 7.927], [0.39, 1.836, 5.073], [0.245, 0.906, 3.814], [0.033, 1.964, 0.204], [2.646, 5.086, 7.57], [1.477, 5.511, 5.49], [0.653, 6.665, 6.044], [2.821, 6.426, 3.571], [6.571, 0.865, 4.994], [1.865, 1.834, 2.206], [7.079, 8.228, 7.613], [2.518, 0.979, 5.867]], "H": [[3.727, 4.58, 2.832], [0.682, 2.828, 6.662], [1.88, 4.377, 2.46], [2.72, 3.675, 1.198]]}}, "run_times": ["melt and quenches on learned NEPs in LAMMPS, and an anneal on PET-MAD-S 1.6, 6 runs (101 to 106 atoms): 7,143 to 7,584 s each on 4 vCPUs (AMD EPYC).", "r²SCAN+rVV10 relaxation in VASP, 6 runs (101 to 106 atoms): 232 to 1,018 s each on 16 vCPUs (AMD EPYC, Intel Xeon).", "r²SCAN response to a field in VASP (106 atoms): 2,094 s on 16 vCPUs (AMD EPYC).", "a step, with no result: 1,890 s on 16 vCPUs (Intel Xeon).", "r²SCAN+rVV10 elastic constants in VASP, 5 runs (101 to 106 atoms): 493 to 1,128 s each on 16 vCPUs (AMD EPYC, Intel Xeon).", "HSE06 levels in VASP, 4 runs (101 to 106 atoms): 135 to 406 s each on 16 vCPUs (AMD EPYC, Intel Xeon).", "r²SCAN optical spectrum in VASP, 4 runs (101 to 106 atoms): 332 to 709 s each on 16 vCPUs (AMD EPYC, Intel Xeon).", "r²SCAN response to a field in VASP, with no result, 3 runs: 28 to 1,668 s each on 16 vCPUs (AMD EPYC, Intel Xeon).", "r²SCAN+rVV10 elastic constants in VASP, with no result: 336 s on 16 vCPUs (AMD EPYC)."]}